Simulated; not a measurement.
{"step": "Ir(cod)(Cp)* → Ir(Cp)* + cod*", "covered_by": "CO*, 14 in the cell, or 7.7 a nm²", "abbreviations": {"cod": "1,5-cyclooctadiene, C8H12", "Cp": "cyclopentadienyl, C5H5"}, "face": "Ir(211)", "about": "Part of a network of reactions for the thermal atomic layer deposition of Ir on itself. The slab was cut from the crystal at rev-vdW-DF2's lattice (a = 3.859 Å), and is 8.5 Å thick, with its lowest 50% of atoms held. It has (111) terraces three atoms wide, between (100) steps. In rev-vdW-DF2's tests of this slab with Cl, CO and an adatom, a finer k-mesh than the energies' moved an energy of adsorption by up to 0.008 eV (0.4%), a wider cell (where the site was the same) by 0.009 eV (0.5%), and more held layers by 0.02 eV (1.2%), where the percentages are of those energies' mean size.", "method": "Plane-wave PAW DFT in our DFT code. rev-vdW-DF2 made the structures and vibrations, from starts that learned potentials proposed, and r²SCAN+rVV10, optB88-vdW and RPBE are single points on those structures. optB88-vdW is close kin to rev-vdW-DF2, so their agreement shows little. RPBE has no dispersion, so it binds large fragments too weakly, to the slab and to each other. A star marks what is adsorbed. Energies are electronic, with no zero-point energy unless they say so. PET-MAD ran with D3 dispersion. The slab is Ir120, with its lowest 60 atoms held, in a cell of 1.82 nm² by 27.5 Å, with a dipole correction. Its k-mesh is 2×2 shifted for structures and 2×2 shifted for energies, which are extrapolated from a Gaussian smearing of 0.2 eV. Each energy had a search for lower electronic states. rev-vdW-DF2's also tested for a magnet, and the other methods have spin only where it found one. In a bond or a structure the slab's atoms are marked (s) and the layer's (l), and z is from the slab's highest atom under the layer alone. Atoms count as bonded within 1.22 times the sum of their covalent radii plus 0.1 Å, and hollows of different stacking aren't told apart. Wavenumbers are with the slab held still, so by the reduced mass the stretch of a bond to one of its atoms is too low, by up to about half where that atom is much the lighter. The layer is held still too, so the stretch of a heavy atom's bond to one of its light atoms can be several times too low. The layer's copies are spectators, and whatever the equation names is added to them. Every structure has that same count, which stay whole on the slab but are arranged anew, and its energy is taken against the layer alone, as its own search arranged it, which needn't be the lowest way. What is added can squeeze the spectators into the rest of a small cell, which can cost more than on a wide face at this coverage. Only a metal atom that is added, bare or in a complex, may bond to spectators, and not if one of its ligands is their like. Any other bond to one counts as another species, and so as another step. Whether such a layer would form, or last at a process's temperature, isn't tested here. Each reactant and product is at its lowest found, in a cell of its own with the whole layer. But Ir(cod)(Cp)* was sought by landing the free molecule, so a lower form may lie behind a barrier. A path may pass through such a form, and the values still count from the given one.", "the_layer_alone_in_rev-vdW-DF2": {"copies_by_their_bonds": {"C to 1 Ir": 14}}, "search": "The learned potential PET-MAD began 64 scans, and refined the lowest. DFT tried 1 of its lowest paths, and a lower one may exist. Moves between sites, of the spectators too, are taken to be faster than the step.", "known_errors": ["Against 15 barriers of small molecules on Ru, Rh, Ir and NiAl, derived from measurements (three are those of functionals that match molecular beams, one of them RPBE), the mean absolute error was 0.41 eV (46% of the mean size) in rev-vdW-DF2, 0.50 (55%) in r²SCAN+rVV10, 0.35 (39%) in optB88-vdW and 0.16 (18%) in RPBE. On average rev-vdW-DF2 put the 7 from the gas 0.56 eV (77%) too low, the 5 splittings on the surface 0.29 eV (31%) too low and the 3 recombinations 0.28 eV (22%) too high. In rev-vdW-DF2, 29 differences between them of over 0.2 eV (0.87 on average) were 58% off, and 86% had the right sign. So rev-vdW-DF2 missed our pass mark (0.2 eV and 25%, with differences under 50% off and 85% right in sign). RPBE met it. Trends between faces are barely tested. No measured case had a halogen, a precursor or a large ligand, or was on Mo or a silicide.", "In all 26 whole reactions that were checked against tabulated enthalpies (of metal halides, carbonyls and RuO₄), all four methods put the way from the gaseous precursor to the film too far uphill, by a mean 1.6 to 1.9 eV a molecule (47% to 57% of the mean size). Their spread doesn't show this error, and how it's shared among the steps is unknown.", "That check is of clean faces. Among spectators only two values were checked, water's binding among O on Ru and CO's barrier to burning among O on Rh (with 0.44 of a layer, against the measured 0.5), and the mean absolute error was 0.18 eV (20% of the mean size) in rev-vdW-DF2, 0.33 (37%) in r²SCAN+rVV10, 0.18 (21%) in optB88-vdW and 0.27 (30%) in RPBE. These are too few for a pass.", "A lower arrangement may exist. A fragment that is no step's reactant has seldom had such a start.", "Of 161 random states and tops on covered faces, a search twice as long from another seed found one lower by over 0.1 eV for 29 (18%), by 1.12 eV at most, and only a higher one for 25. It found one for 1 of the 2 that had none.", "In 14 random cases with no spin in the narrower cells, VASP's r²SCAN+rVV10 gave the saddles' heights over their two ends within 0.008 eV of this program's on average (1.0% of their mean size), and 0.04 eV at worst."], "outcome": "In DFT a rough band between a minimum of the reactants and one of the products showed no saddle above both, so the top is the highest minimum on it.", "top_above_the_reactants_eV": {"clean": {"rev-vdW-DF2": 0.48, "r²SCAN+rVV10": 0.44, "optB88-vdW": 0.54, "RPBE": 0.25}}, "top_above_the_free_molecule_eV": {"clean": {"rev-vdW-DF2": -3.76, "r²SCAN+rVV10": -4.5, "optB88-vdW": -3.51, "RPBE": -0.61}}, "rates": {"about": "By transition-state theory, at kT/h over the highest in free energy of the top and the two sides, with no tunnelling, diffusion or count of equivalent paths. Where two fragments meet, a constant is per site, and is to be multiplied by both coverages. The adsorbate's atoms vibrate harmonically on a rigid slab, with imaginary modes and those under 50 cm⁻¹ raised to that, which understates the entropy of what is loosely bound. They leave out the layer's own vibrations and the entropy of its arrangements. The products apart have no energy here, so no rise to them is counted.", "°C": [200, 300, 400]}, "in_rev-vdW-DF2": {"apart": {"Ir(cod)(Cp)*": "C to 1 Ir (×4)"}, "along_the_path": {"before": {"eV_against_the_top_on_the_structures_mesh": -3.8, "parting_Ir1–C14_Å": 2.11, "bonded": "C to 1 Ir (×2); H to 1 Ir; Ir to a spectator's O"}, "top": {"eV_against_the_top_on_the_structures_mesh": 0.0, "parting_Ir1–C14_Å": 3.74, "bonded": "C to 1 Ir (×4)"}, "after": {"eV_against_the_top_on_the_structures_mesh": 0.0, "parting_Ir1–C14_Å": 3.74, "bonded": "C to 1 Ir (×4)"}}, "at_the_top": {"bonds_to_the_slab_Å": {"C12–Ir(s)": [2.24], "C14–Ir(s)": [2.2], "C26–Ir(s)": [2.22], "C30–Ir(s)": [2.21]}, "own_bonds_Å": {"C2–C4": 1.35, "C4–C6": 1.51, "C6–C9": 1.54, "C9–C12": 1.49, "C12–C14": 1.42, "C14–C16": 1.5, "C2–C19": 1.51, "C16–C19": 1.55, "Ir1–C22": 2.05, "Ir1–C24": 2.04, "C22–C24": 1.46, "Ir1–C26": 2.49, "C24–C26": 1.48, "Ir1–C28": 2.07, "C26–C28": 1.5, "C22–C30": 1.49, "C28–C30": 1.5}, "bader_charge_e": 0.29, "bader_charges_e": {"Ir1": 0.19, "C2": -0.04, "C4": -0.04, "C6": 0.04, "C9": 0.06, "C12": -0.09, "C14": -0.09, "C16": 0.04, "C19": 0.04, "C22": -0.07, "C24": -0.07, "C26": -0.08, "C28": -0.07, "C30": -0.08}, "work_function_eV": {"the_layer_alone": 6.36, "with_it": 5.49}, "wavenumbers_cm-1": "45 51 52 60 69 110 122 131 137 161 182 187 215 229 271 322 334 347 393 395 486 495 532 542 553 556 645 704 731 739 756 817 842 859 866 882 886 891 915 936 939 971 980 987 990 994 1011 1020 1024 1039 1057 1088 1097 1128 1171 1179 1200 1217 1220 1241 1243 1244 1283 1290 1308 1318 1321 1332 1366 1397 1408 1413 1422 1424 1451 1645 2869 2883 2889 2895 2929 2965 2978 2981 3002 3006 3037 3052 3103 3126 3132 3150 3154", "to_the_nearest_spectators_Å": ["H23–C(l) 2.21", "H31–C(l) 2.24", "H27–C(l) 2.27"], "structure_Å": "Ir1 0.00 0.00 3.46; C2 -5.36 0.47 4.70; H3 -5.78 1.16 5.44; C4 -6.21 -0.53 4.38; H5 -7.16 -0.45 4.93; C6 -6.32 -1.71 3.46; H7 -7.27 -1.57 2.93; H8 -6.49 -2.61 4.07; C9 -5.27 -2.07 2.38; H10 -5.79 -2.69 1.63; H11 -4.46 -2.68 2.80; C12 -4.73 -0.81 1.78; H13 -5.54 -0.08 1.59; C14 -3.51 -0.23 2.19; H15 -2.81 -0.91 2.71; C16 -3.59 1.12 2.84; H17 -2.65 1.69 2.83; H18 -4.38 1.73 2.38; C19 -3.95 0.86 4.33; H20 -3.24 0.10 4.71; H21 -3.72 1.79 4.88; C22 -0.37 -0.80 1.62; H23 -1.13 -1.56 1.45; C24 -0.58 0.64 1.61; H25 -1.52 1.15 1.40; C26 0.74 1.28 1.45; H27 0.84 2.26 1.92; C28 1.54 0.20 2.09; H29 2.53 0.34 2.52; C30 1.09 -1.06 1.42; H31 1.44 -1.97 1.90; Ir(s) -3.30 -0.71 0.05; Ir(s) 1.06 1.48 -0.74; Ir(s) 1.58 -1.16 -0.73; C(l) -2.32 -3.39 1.81; C(l) 1.31 -4.02 1.02; C(l) -0.38 3.95 1.00"}}, "notes": ["Ir(cod)(Cp)* is bound differently on the clean face (Ir to 5 Ir; C to 1 Ir (×5)), so the two faces' values are of unlike states.", "On the clean face, the Ir–C distance is already 2.70 Å in the minimum before the saddle, which is past what counts as a bond.", "The two faces' tops are bound in unlike ways, so their difference includes a change of path.", "In RPBE the reactant lies above the free molecule at this structure, so barriers and rates from that state mean little there."], "doubts": ["Some of these results are doubtful; see the notes after them."], "notes_on_the_results": {"doubts": ["Ir(cod)(Cp)* on the clean face has a ring that lies on the slab, and holds its Ir by only one carbon, so it's well on the way to splitting."]}, "run_times": ["a search for a fragment's layers with the learned potential PET-MAD (196 atoms): 5,091 s on 16 vCPUs (AMD EPYC).", "anneals by molecular dynamics, and relaxations with a learned potential, and not DFT (148 atoms): 40 s on one shared H100.", "relaxations with a learned potential, and not DFT (148 atoms): 1 s on one shared H100.", "rev-vdW-DF2 relaxation of a slab in our DFT code, 4 runs (148 atoms): 504 to 1,521 s each on 16 vCPUs (AMD EPYC, Intel Xeon).", "rev-vdW-DF2 single point on a slab in our DFT code, with a search for lower electronic states, 4 runs (148 to 179 atoms): 121 to 765 s each on 16 vCPUs (AMD EPYC, Intel Xeon).", "a search for a fragment's poses with the learned potential PET-MAD (151 atoms): 768 s on 16 vCPUs (AMD EPYC).", "a search for a step's saddles with the learned potential PET-MAD, 2 runs (151 to 179 atoms): 3,666 to 7,582 s each on 16 vCPUs (AMD EPYC, Intel Xeon).", "a search for a fragment's poses among spectators with the learned potential PET-MAD (179 atoms): 955 s on 16 vCPUs (Intel Xeon).", "rev-vdW-DF2 search for a saddle and its ends in our DFT code, with the learned potential PET-MAD choosing the steps (179 atoms): 6,307 s on 16 vCPUs (AMD EPYC).", "r²SCAN+rVV10 single point on a slab in our DFT code, with a search for lower electronic states, 2 runs (148 to 179 atoms): 468 to 657 s each on 16 vCPUs (Intel Xeon).", "optB88-vdW single point on a slab in our DFT code, with a search for lower electronic states, 2 runs (148 to 179 atoms): 105 to 140 s each on 16 vCPUs (AMD EPYC, Intel Xeon).", "RPBE single point on a slab in our DFT code, with a search for lower electronic states, 2 runs (148 to 179 atoms): 102 to 276 s each on 16 vCPUs (Intel Xeon).", "rev-vdW-DF2 force constants of an adsorbate by finite differences in our DFT code, 6 runs (179 atoms): 1,842 to 3,368 s each on 16 vCPUs (Intel Xeon)."]}